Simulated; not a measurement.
{"formula": "Bi2Sn2O7", "space_group": "Fd-3m", "property": "dielectric response", "method": {"name": "r²SCAN perturbation theory, at 0 K", "program": "dft"}, "notes": ["The indices and the reflectance, at normal incidence, hold well below the gap and above the vibrations, and the polarisability is by Clausius and Mossotti's relation.", "Tensors have x along a and y in the plane of a and b, and a Born tensor is that of the atom at its site's listed position, with a row for each direction of the field. An element's sites are numbered in the structure's order.", "The listed frequencies are harmonic, at Γ and transverse, with each degenerate set given once, and a negative one is imaginary. Stability away from Γ wasn't calculated.", "The remaining notes are on the crystal's structure and ground state.", "A real form can lie above another if it is made at high pressure or temperature. DFT can also misrank two forms, as r²SCAN puts rutile above anatase, and hcp Co above bcc.", "With spin–orbit coupling a gap in r²SCAN is usually too narrow, so it needn't be nearer the real one than the gap without."], "caution": "Some of these results are doubtful; see the notes after them.", "values": {"static_permittivity": null, "electronic_permittivity": 5.4, "ionic_permittivity": null, "refractive_index": 2.32, "principal_refractive_indices": [2.323, 2.323, 2.323], "birefringence": 0.0, "reflectance_below_the_gap": 0.159, "electronic_polarisability_Å3_per_formula_unit": 21.3, "static_permittivity_tensor": null, "electronic_permittivity_tensor": [[5.4, 0, 0], [0, 5.4, 0], [0, 0, 5.4]], "born_charges_e": [{"site": "Bi", "mean": 4.99, "tensor": [[4.99, 0.35, 0.35], [0.35, 4.99, 0.35], [0.35, 0.35, 4.99]]}, {"site": "Sn", "mean": 4.29, "tensor": [[4.29, -0.54, -0.54], [-0.54, 4.29, -0.54], [-0.54, -0.54, 4.29]]}, {"site": "O1", "mean": -3.28}, {"site": "O2", "mean": -2.54, "tensor": [[-2.6, 0, 0], [0, -2.52, -0.04], [0, -0.04, -2.52]]}], "infrared_active_frequencies_cm-1": [-46, 95, 151, 187, 305, 335, 593], "permittivity_that_each_adds": null, "other_optical_frequencies_cm-1": [-77, 68, 139, 142, 203, 212, 226, 258, 280, 320, 340, 391, 437, 470, 492, 526, 670, 714], "highest_polar_longitudinal_frequency_cm-1": 648}, "structure": {"origin_choice": 2, "cell": {"a": 10.625}, "sites": [["Bi", "16c", 0, 0, 0], ["Sn", "16d", 0.5, 0.5, 0.5], ["O", "8a", 0.125, 0.125, 0.125], ["O", "48f", 0.4191, 0.125, 0.125]], "relaxed_in": "r²SCAN", "starting_structure": "a calculated one from the Materials Project"}, "ground_state": {"method": "r²SCAN", "program": "dft", "energy_above_hull_meV_per_atom": 22, "magnetic_order": "none"}, "notes_on_the_results": {"notes": ["The static permittivity is too unsure to count as a result. A vibration at Γ is imaginary, at 77i cm⁻¹, so in r²SCAN the crystal would distort, unless zero-point motion or heat holds it. The ions' response holds only at a minimum. Moving the atoms along the vibration at 77i cm⁻¹ would lower the space group to I-42d, R32 or Ima2, or further, depending on how its components are combined. From the electrons and the real vibrations alone, the static permittivity would be 28.6.", "The lowest optical vibration's kinetic energy is 92% Bi, and the highest one's 100% O.", "The structure's symmetry forbids piezoelectricity.", "The remaining notes are on the crystal's structure and ground state.", "The crystal lies 22 meV per atom above another structure of this formula, one from OQMD in space group Cc.", "Without spin–orbit coupling, a wide gap in r²SCAN of an oxide of Bi is typically within about 10% of the measured edge of absorption."], "on_the_method": {"known_error": "In our tests of r²SCAN on salts of Pb or Bi, without spin–orbit coupling, no electronic permittivity under 10 was compared with a measurement."}}, "run_times": {"this_property": ["r²SCAN DFPT Γ-point phonons, permittivity and Born charges with their ground state (22 atoms, 3×3×3 k-mesh, 4×4×4 k-mesh for the field's response in a reduced basis): 4.3 min on 16 vCPUs (Intel Xeon)."]}}